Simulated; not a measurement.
{"formula": "CoSbS3", "space_group": "Pnma", "property": "point defect", "of": {"defect": "S vacancy", "site": ["S", "4c", 0.2813, 0.25, 0.2067]}, "method": {"name": "r²SCAN supercell at one k-point, searched from several starting structures in PBEsol, corrected for its size, and set against HSE06's band edges", "program": "VASP 6.6.1, with our DFT code for the band edges and the permittivity, our DFT code for the search for higher spins, and pydefect 0.10.1 for the correction", "known_error": "Seven anion vacancies' levels were 0.6 eV from measured ones on average; formation energies were 0.5 eV off for Schottky and Frenkel pairs, nearly all in halides, and a like calculation of neutral oxygen vacancies was 0.8 eV off."}, "notes": ["This method has missed carriers that trap themselves on low-spin Co in its oxides, so it may miss one on Co here, and a level near a band edge may in truth be deeper."], "caution": "Some of these results are doubtful; see the notes after them.", "values": {"host_band_gap_eV": 1.05, "stable_charges": [0, -1], "further_charges_may_be_stable": true, "transition_levels": [{"charges": "0/-1", "above_valence_band_eV": 0.78, "below_conduction_band_eV": 0.27}], "formation_energy_with_fermi_level_at_valence_band_top_eV": {"0": 1.23, "-1": 2.01, "-2": 3.24}, "formation_energy_with_fermi_level_in_mid_gap_eV": 1.23, "growth_for_these_energies": {"favours_the_defect": "most", "chemical_potentials_from_elements_at_0_K_eV": {"S": -0.18}, "in_equilibrium_with": ["the phases into which the crystal would decompose, in its place", "solid CoS₂ from the Materials Project", "solid Co₃S₄ from the Materials Project"]}, "unpaired_electrons": {"0": 0, "-1": 1}, "capture_of_a_carrier": {"charge_before": -1, "captures": "hole", "zero_phonon_line_eV": 0.78, "relaxation_energy_eV": 0.16, "mean_phonon_energy_meV": 29, "huang_rhys_factor": null, "classical_barrier_to_nonradiative_capture_eV": null, "emission_peak_if_radiative_eV": 0.63, "emission_width_at_300_K_eV": 0.22}}, "structure": {"cell": {"a": 8.502, "b": 3.537, "c": 12.551}, "sites": [["Co", "4c", 0.1565, 0.25, 0.0463], ["Sb", "4c", 0.0191, 0.25, 0.6653], ["S", "4c", 0.1831, 0.25, 0.4925], ["S", "4c", 0.2813, 0.25, 0.2067], ["S", "4c", 0.4991, 0.25, 0.5969]], "relaxed_in": "r²SCAN", "starting_structure": "a calculated one from the Alexandria database"}, "ground_state": {"method": "r²SCAN", "program": "our DFT code", "energy_above_hull_meV_per_atom": 36, "magnetic_order": "none"}, "notes_on_the_results": {"notes": ["Charges from +2 to −2 were calculated, in a supercell of 80 atoms whose images lie 11.1 Å apart. There, at one mean-value k-point, away from Γ, VASP relaxed 13 defect structures with PBEsol, and then, with r²SCAN, the best at each charge that the defect held. A relaxation stops, often at its first step in the second functional, once it is predicted to gain under 4 meV more in the first or 8 meV in the second, and that gain is counted. One that runs out of steps may have up to 50 meV left. The size correction (after Kumagai and Oba) uses a static permittivity of 19 to 62 by axis. Of three sites it is on the one that is lowest at a charge of +2, by 0.09 and 0.59 eV in PBEsol. Its other charges were started only there, and on another site its levels may differ.", "Aligned by the mean electrostatic potential, HSE06's valence-band top lies 0.39 eV below r²SCAN's, and its conduction-band bottom 0.20 eV above r²SCAN's, whose gap is 0.46 eV with the supercell's settings. These values leave out spin–orbit coupling, which hardly changes the ground state's gap. Unless it is said below, a deep level stays put while those edges move, so its depth changes by that edge's shift.", "At a charge of 0, its nearest Co (at first 2.28 Å away) moves about 0.1 Å outwards, and its 2 nearest Sb (at first 2.51 Å away) move about 0.25 Å inwards. At a charge of −1, with one unpaired electron and 63% of the atoms' spin on one Co, its nearest Co (at first 2.28 Å away) moves about 0.1 Å outwards, and its 2 nearest Sb (at first 2.51 Å away) move about 0.2 Å inwards.", "These energies put the crystal 36 meV per atom above its competing phases of other formulas, so it is taken as level with them, which narrows the chemical potentials' range or fixes them.", "Where a closed shell's last filled and first empty orbitals lay close in energy and were at least partly localised, our DFT code relaxed it in r²SCAN both without spin and as a triplet. For the charge of −2, where they lay 0.04 eV apart, the triplet was then relaxed in VASP too, and there it lies 0.54 eV lower than the closed shell once the spread carriers have moved with the band edges (0.34 eV lower before), and so takes its place. No state with opposed spins and no net moment was sought.", "At a charge of −1 the defect can capture a hole from the valence-band top, which frees 0.78 eV. The atoms then move, by 2.3 amu^½ Å in mass-weighted distance, and give 0.16 eV to phonons, so the emission peaks at 0.63 eV. Of that relaxation, 0.05 eV is the correction for the cell's size, mostly for the ions' polarisation beyond it. The motion and its forces are only those within the cell. By the forces that set off that motion, the phonons' mean energy is 29 meV. That makes the band 0.16 eV wide at half its height in the cold, and 0.22 eV at 300 K. The classical barrier to capture and the Huang–Rhys factor are too sensitive to the small forces that were left on the initial structure to be given. Any error in HSE06's gap passes into these energies. Stiff modes rule the phonons' mean energy, so a Huang–Rhys factor made from it would be a lower bound. In our tests in GaN, this method's emission peaks were 0.15 to 0.9 eV too low.", "A separate search, for the crystal's doping limits, found this defect lower, with a formation energy at the valence-band top of 0.82 eV at a charge of +2, though perhaps on another site. So a stable charge or a level may be missing or wrong here.", "At a charge of −2, where it isn't stable, the last carriers may be the band's own, which only so small a cell holds near the defect. HSE06 may make the gap of a non-magnetic compound of Co far too wide, as it does pyrite's by over 1 eV, so levels may lie nearer one edge or both than is given. The edges' error also passes into the formation energies of charged states, and of those with a shallow or localised carrier.", "The remaining notes are on the crystal's structure and ground state.", "In r²SCAN, a gap as narrow as this crystal's is often half the real one, or less."]}, "run_times": {"this_property": ["Our DFT code, r²SCAN single point (20 atoms, 32 k-points): 16 s on 4 vCPUs (Intel Xeon).", "Our DFT code, r²SCAN single point (20 atoms, 165 k-points): 17 s on 16 vCPUs (Intel Xeon).", "Our DFT code, HSE06 single point with band energies (20 atoms, 48 k-points, bands at 5 k-points): 94 s on 32 vCPUs (AMD EPYC).", "Our DFT code, r²SCAN single point with band energies (20 atoms, 64 k-points, bands at 4 k-points): 33 s on 4 vCPUs (Intel Xeon).", "Our DFT code, r²SCAN DFPT Γ-point phonons, permittivity and Born charges with their ground state (20 atoms, 60 k-points, further k-points of its own for the field's response): 5.7 min on 16 vCPUs (Intel Xeon).", "Our DFT code, r²SCAN DFPT Γ-point phonons with their ground state (20 atoms, 240 k-points): 4.7 min on 16 vCPUs (Intel Xeon).", "pydefect, finite-size charge corrections, 15 runs: 2 to 4 s each on 4 vCPUs, summing to 42 s.", "Our DFT code, r²SCAN relaxation of a supercell's atoms, to compare its spins, 2 runs (79 atoms, 1 k-point): 1.7 min (3 steps) and 17 min (spin-polarised, 6 steps) on 4 vCPUs (Intel Xeon).", "Its runs, timed or not, include those on the perfect crystal, and any on an element, but not those behind its hull of competing phases."]}}